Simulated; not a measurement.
{"material": "amorphous Co₄₃Cu₁₄.₂Nb₁₄.₂Ti₁₄.₂Zr₁₄.₂", "nominal_atomic_percent": {"Co": 43.0, "Cu": 14.2, "Nb": 14.2, "Ti": 14.2, "Zr": 14.2}, "how_its_cells_were_made": "The learned potential PET-OMat-S 1.0 cooled 4 melts of about 98 atoms (starting temperature 1900 to 2100 K) at 15 to 17 K/ps, with its pressure corrected to DFT's, to 45% of their starting temperature, and then to 300 K in a few ps. VASP, in r²SCAN at one k-point, with collinear spin from a ferromagnetic start, then relaxed each glass's atoms and volume at 0 K. So fast a quench leaves more disorder than a real glass has, and the composition may really crystallise or unmix.", "cell": "Number 2 of 4. One cell's values scatter about the glass's.", "atoms_in_the_cell": {"Co": 42, "Cu": 14, "Nb": 14, "Ti": 14, "Zr": 14}, "structure": {"method": "A learned potential's quench, relaxed in r²SCAN by VASP.", "cubic_cell_side_angstrom": 11.19, "positions_angstrom": {"Co": [[10.04, 2.97, 3.3], [1.92, 1.66, 5.46], [5.79, 1.17, 6.12], [5.54, 3.66, 5.84], [2.01, 6.53, 0.82], [1.67, 7.36, 9.14], [9.31, 3.31, 0.84], [0.12, 5.92, 10.54], [4.27, 10.63, 3.46], [8.82, 7.74, 4.04], [6.93, 5.85, 10.07], [2.68, 8.73, 5.1], [7.93, 4.25, 2.59], [4.13, 4.69, 7.55], [8.21, 3.62, 9.53], [9.68, 1.58, 8.71], [1.15, 10.48, 6.0], [8.6, 1.48, 10.71], [1.53, 2.22, 9.05], [7.06, 7.54, 6.29], [5.34, 4.05, 9.36], [9.16, 5.64, 8.67], [3.28, 4.44, 5.22], [4.55, 8.35, 6.6], [4.67, 0.17, 8.35], [4.62, 6.58, 2.09], [2.39, 11.19, 10.11], [4.19, 3.04, 0.58], [0.86, 6.05, 2.99], [0.25, 1.68, 7.16], [7.49, 5.54, 4.93], [0.49, 5.78, 5.58], [2.32, 0.49, 7.72], [5.42, 8.92, 8.95], [7.91, 9.54, 5.02], [8.43, 7.98, 11.08], [0.46, 8.2, 6.99], [8.95, 0.33, 3.87], [1.23, 10.78, 1.25], [5.67, 10.34, 1.49], [1.46, 8.46, 2.43], [10.24, 9.85, 5.35]], "Cu": [[5.1, 6.09, 5.79], [6.14, 1.02, 11.09], [1.67, 2.38, 0.28], [10.15, 9.92, 11.17], [4.71, 5.54, 0.03], [1.43, 1.92, 2.7], [7.86, 1.64, 2.08], [0.29, 5.68, 8.04], [0.07, 0.83, 10.43], [1.59, 3.88, 7.08], [5.55, 1.74, 2.16], [3.63, 7.69, 10.56], [9.01, 9.15, 7.34], [10.61, 9.91, 2.94]], "Nb": [[2.52, 6.55, 6.85], [2.91, 4.37, 2.01], [9.75, 5.41, 3.77], [3.76, 2.36, 7.06], [1.03, 3.81, 4.33], [2.89, 9.23, 8.19], [10.72, 3.56, 9.77], [3.73, 8.86, 1.84], [5.45, 4.69, 3.49], [6.41, 10.01, 6.97], [7.02, 4.97, 7.43], [6.51, 0.11, 4.13], [2.99, 6.62, 3.87], [9.49, 6.78, 6.43]], "Ti": [[7.56, 7.59, 8.68], [3.85, 1.95, 9.86], [6.12, 7.99, 11.18], [0.18, 4.35, 1.39], [3.37, 0.67, 1.31], [4.55, 10.25, 10.54], [10.36, 7.71, 9.31], [10.87, 1.17, 4.7], [9.05, 5.53, 11.17], [3.82, 10.84, 5.83], [1.5, 9.05, 10.92], [0.3, 7.98, 4.53], [1.89, 10.66, 3.63], [4.86, 6.66, 8.59]], "Zr": [[7.38, 6.58, 2.17], [6.67, 3.68, 0.47], [2.52, 4.73, 9.8], [10.34, 1.04, 1.61], [9.9, 3.74, 6.7], [7.67, 2.79, 4.68], [5.68, 8.28, 4.18], [11.18, 10.41, 8.37], [8.76, 0.54, 6.61], [6.69, 2.0, 8.36], [3.94, 2.12, 4.07], [7.79, 10.4, 9.75], [10.5, 7.59, 1.51], [8.02, 9.78, 1.93]]}}, "density": {"method": "The volume that VASP's r²SCAN gave after the learned potential's quench.", "known_error": "Against 31 measured amorphous metals it was 3% high on average, and its root-mean-square error in a change was 9%.", "g_per_cm3": 7.84}}